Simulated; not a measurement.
{"formula": "Sc3Ru3As2P", "space_group": "P-62m", "property": "plasma frequency and Fermi velocity", "method": {"name": "r²SCAN", "program": "The DFT code and BoltzTraP2 26.3.1", "known_error": "In our tests on 28 metals, its plasma frequencies missed the measured ones by 13% in the median and were mostly too high, most of all in the magnets Fe and FeSn, at 1.7 and 2.6 times the measured."}, "notes": ["BoltzTraP2 interpolated the bands from 140 irreducible k-points. The sums over the Fermi surface are at 300 K, without spin–orbit coupling. The plasma frequency is Drude's, unscreened. All electrons are taken to have one mean free path λ, which isn't calculated. Correlations that make electrons heavier are left out."], "caution": "Some of these results are doubtful; see the notes after them.", "structure": {"cell": {"a": 6.687, "c": 3.64}, "sites": [["Sc", "3f", 0.4023, 0, 0], ["Ru", "3g", 0.7631, 0, 0.5], ["As", "2d", "1/3", "2/3", 0.5], ["P", "1a", 0, 0, 0]], "relaxed_in": "r²SCAN", "starting_structure": "a calculated one from the Open Quantum Materials Database"}, "values": {"plasma_frequency_eV": 3.96, "rms_fermi_velocity_1e5_m_per_s": 5.63, "resistivity_times_mean_free_path_1e-16_ohm_m2": 18.4, "lowest_plasma_frequency_eV": 1.33, "highest_plasma_frequency_eV": 6.59, "resistivity_times_mean_free_path_along_best_axis_1e-16_ohm_m2": 6.84, "resistivity_times_mean_free_path_along_worst_axis_1e-16_ohm_m2": 117}, "ground_state": {"method": "r²SCAN", "program": "dft", "energy_above_hull_meV_per_atom": 0, "magnetic_order": "none"}, "notes_on_the_results": {"notes": ["The plasma frequency is 1.33 eV in the ab plane and 6.59 along c, with a root mean square of 3.96. On their own k-mesh, these sums have 0.30 states per eV and atom at the Fermi level.", "The resistivity times λ is 117 × 10⁻¹⁶ Ω m² in the ab plane and 6.84 along c, with a harmonic mean of 18.4.", "Its free electrons move almost only along one direction. Such a metal often opens a gap by a Peierls distortion, which needs a larger cell or less symmetry than the relaxation allows."]}, "run_times": {"this_property": ["r²SCAN single point with band energies, 2 runs (9 atoms, 396 k-points): 20 s (bands at 56 k-points) and 28 s (bands at 140 k-points) on 4 vCPUs (AMD EPYC).", "r²SCAN single point with band energies (9 atoms, 396 k-points, bands at 320 k-points): 18 s on 16 vCPUs (AMD EPYC).", "BoltzTraP2, band interpolation and Boltzmann transport, 2 runs (9 atoms, 5 bands): 4 s (140 irreducible k-points) and 6 s (56 irreducible k-points) on 4 vCPUs (Intel Xeon).", "Together these used 8.7 vCPU-minutes."]}}